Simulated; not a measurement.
{"material": "Pt(001) on BaO(001) (rock salt structure)", "family": "metal films on oxides and halides", "design": {"metal": "Pt(001)", "substrate": "BaO(001)"}, "interface": "Pt(001) on BaO(001) (rock salt structure)", "metal_structure": "fcc", "model": "A clean film on a clean face, at 0 K. It is strained to a common cell with at least six of its atoms to a layer, and never to a smaller one or a multiple of that, even where the two lattices match, so it usually meets the face at many different sites. The work of adhesion is the work to part them, or twice the metal's surface energy if that is less. The contact angle follows from it by the Young–Dupré equation.", "method": "r²SCAN+rVV10 with PAW at 450 eV, in the DFT code. The learned potential PET-MAD searched for the face's reconstruction and the film's placing, and DFT relaxed the lowest that it found, with the ceramic's lower half held and the film's outer layers rigid. There is no dipole correction. Each material's crystal and surface energy, and an insulator's band edges, were calculated once beforehand, and aren't among this design's timed runs.", "check_against_measurements": {"summary": "The work of adhesion was compared with published wetting, mostly read at second hand (Harding 1970, Ogino 1973, Li 1992, Gladkikh 2015, and others). Nearly all is of liquid drops, whose works were divided by 0.78, the median ratio of the liquids' measured tensions to the calculated surface energies. On 46 pairs, changes were 0.73 J/m² off, against 0.84 for predicting none, but changes of substrate alone were no better than predicting none, and Fe, Co and Ni on silica came out about 1 J/m² too low. So the least change is supported only for a change of metal. A single contact angle, fitted to all pairs, does better, at 0.60. Pairs that reacted in the laboratory were left out, though some are allowed here, such as Ti on MgO. The angle was not scored, and the height and the barrier are unchecked. Three pairs that were found later, on Y₂O₃ and BaTiO₃, were missed by 0.4 to 0.6 J/m², and leave those figures nearly as they are. Only 16 of the listed crystals were compared, so the rest are unchecked, as are films of Sb, Bi and compounds.", "properties": {"work of adhesion": {"bar": "missed, with an error in a change of 0.73 J/m² where at most 0.45 was allowed, and 73% of signs right where 80% were needed", "least_change_taken_as_resolved": "0.8 J/m²"}}, "failed": {"a work of adhesion's change between two substrates": "an error in a change of 0.68 J/m², against a bar of 0.45 and 0.60 for predicting no change"}}, "caution": "Some of these results are doubtful; see the notes after them.", "work_of_adhesion_J_per_m2": 1.53, "work_to_part_J_per_m2": 1.53, "work_to_part_before_sides_relax_J_per_m2": 2.28, "work_to_part_by_PET_MAD_J_per_m2": 1.02, "given_back_as_sides_relax_J_per_m2": {"film": 0.56, "ceramic": 0.18}, "contact_angle_degrees": 113, "metal_surface_energy_J_per_m2": 2.5, "ceramic_surface_energy_mean_of_both_faces_J_per_m2": 0.56, "first_layer_above_highest_ceramic_atom_angstrom": 2.54, "first_layer_to_nearest_ceramic_atom": {"Pt–Ba": {"least_angstrom": 3.06, "mean_angstrom": 3.2, "film_atoms": 10, "film_atoms_near_the_least": 8, "near_means_within_angstrom": 0.35}, "Pt–O": {"least_angstrom": 2.11, "mean_angstrom": 3.08, "film_atoms": 10, "film_atoms_near_the_least": 4, "near_means_within_angstrom": 0.35}}, "in_the_top_angstrom_of_a_cell_of_the_bare_face": "1 Ba and 1 O", "area_angstrom2": 76.1, "film_principal_strains": [-0.0061, -0.0061], "angle_as_laid_between_film_shortest_in_plane_bond_and_face_shortest_repeat_degrees": 8.1, "k_mesh": [3, 3, 1], "electron_barrier_with_HSE06_edges_eV": 1.43, "ceramic_HSE06_gap_on_its_mesh_eV": 3.27, "barrier_range_over_the_middle_atoms_eV": 0.99, "barrier_definition": "The bulk's HSE06 conduction edge, lined up on the electrostatic potential at the slab's middle atoms, less the slab's r²SCAN+rVV10 Fermi level. The range is the span of those atoms' line-ups. That span is between single sites of a thin, relaxed slab, and isn't the mean's error. In 173 test designs the innermost atoms alone moved the mean by at most about 0.25 eV.", "bulk_HSE06_and_r2SCAN_edges_seconds_on_16_CPUs": 16, "structure_relaxed_by_PET_MAD": {"cell_angstrom": [[3.902, 7.803, 0.0], [-7.803, 3.902, 0.0], [0.0, 0.0, 25.309]], "elements": ["Ba", "Ba", "Ba", "Ba", "Ba", "O", "O", "O", "O", "O", "Ba", "Ba", "Ba", "Ba", "Ba", "O", "O", "O", "O", "O", "Ba", "Ba", "Ba", "Ba", "Ba", "O", "O", "O", "O", "O", "Pt", "Pt", "Pt", "Pt", "Pt", "Pt", "Pt", "Pt", "Pt", "Pt", "Pt", "Pt", "Pt", "Pt", "Pt", "Pt", "Pt", "Pt", "Pt", "Pt", "Pt", "Pt", "Pt", "Pt", "Pt", "Pt", "Pt", "Pt", "Pt", "Pt", "Pt", "Pt", "Pt", "Pt", "Pt", "Pt", "Pt", "Pt", "Pt", "Pt"], "positions_angstrom": [[-1.952, 5.848, 5.5], [-1.952, 9.75, 5.5], [-5.854, 5.848, 5.5], [1.949, 5.848, 5.5], [-1.952, 1.947, 5.5], [-3.928, 7.787, 5.596], [3.875, 7.787, 5.596], [-0.027, 3.886, 5.596], [-0.027, 7.787, 5.596], [-3.928, 3.886, 5.596], [-3.902, 3.902, 8.231], [-3.902, 7.803, 8.231], [0.0, 0.0, 8.231], [0.0, 3.902, 8.231], [0.0, 7.803, 8.231], [-1.951, 5.852, 8.231], [-1.951, 9.754, 8.231], [-5.852, 5.852, 8.231], [1.951, 5.852, 8.231], [-1.951, 1.951, 8.231], [-1.92, 6.013, 11.15], [-2.118, 9.765, 11.153], [-5.682, 5.83, 11.157], [1.943, 5.682, 11.154], [-1.944, 1.951, 10.894], [-3.9, 7.816, 10.745], [-7.924, 3.881, 11.168], [0.031, 3.78, 11.169], [-0.027, 7.956, 11.173], [-3.747, 3.947, 11.179], [-4.117, 15.09, 13.2], [-4.422, 11.922, 13.197], [-5.06, 9.386, 14.085], [-1.564, 14.458, 14.082], [-7.241, 15.401, 13.208], [-7.593, 12.271, 13.199], [-7.794, 9.775, 14.041], [-1.933, 11.719, 14.045], [-10.131, 12.886, 14.091], [-6.632, 17.956, 14.083], [-2.806, 15.991, 15.904], [-3.376, 13.307, 15.776], [-3.524, 10.625, 15.907], [-3.895, 7.816, 15.956], [-5.489, 16.117, 15.756], [-5.832, 13.647, 14.685], [-6.207, 11.197, 15.78], [-8.166, 16.715, 15.909], [-8.292, 14.028, 15.764], [-8.89, 11.346, 15.909], [-4.283, 14.839, 17.846], [-4.673, 12.108, 17.846], [-5.064, 9.377, 17.846], [-1.552, 14.449, 17.846], [-7.014, 15.23, 17.846], [-7.405, 12.498, 17.846], [-7.795, 9.767, 17.846], [-1.942, 11.718, 17.846], [-10.136, 12.888, 17.846], [-6.624, 17.961, 17.846], [-2.722, 16.01, 19.809], [-3.113, 13.279, 19.809], [-3.503, 10.548, 19.809], [-3.893, 7.816, 19.809], [-5.454, 16.4, 19.809], [-5.844, 13.669, 19.809], [-6.234, 10.938, 19.809], [-8.185, 16.79, 19.809], [-8.575, 14.059, 19.809], [-8.965, 11.328, 19.809]]}, "structure_relaxed_by_DFT": {"cell_angstrom": [[3.902, 7.803, 0.0], [-7.803, 3.902, 0.0], [0.0, 0.0, 25.309]], "elements": ["Ba", "Ba", "Ba", "Ba", "Ba", "O", "O", "O", "O", "O", "Ba", "Ba", "Ba", "Ba", "Ba", "O", "O", "O", "O", "O", "Ba", "Ba", "Ba", "Ba", "Ba", "O", "O", "O", "O", "O", "Pt", "Pt", "Pt", "Pt", "Pt", "Pt", "Pt", "Pt", "Pt", "Pt", "Pt", "Pt", "Pt", "Pt", "Pt", "Pt", "Pt", "Pt", "Pt", "Pt", "Pt", "Pt", "Pt", "Pt", "Pt", "Pt", "Pt", "Pt", "Pt", "Pt", "Pt", "Pt", "Pt", "Pt", "Pt", "Pt", "Pt", "Pt", "Pt", "Pt"], "positions_angstrom": [[-1.952, 5.848, 5.5], [-1.952, 9.75, 5.5], [-5.854, 5.848, 5.5], [1.949, 5.848, 5.5], [-1.952, 1.947, 5.5], [-3.928, 7.787, 5.596], [3.875, 7.787, 5.596], [-0.027, 3.886, 5.596], [-0.027, 7.787, 5.596], [-3.928, 3.886, 5.596], [-3.902, 3.902, 8.231], [-3.902, 7.803, 8.231], [0.0, 0.0, 8.231], [0.0, 3.902, 8.231], [0.0, 7.803, 8.231], [-1.951, 5.852, 8.231], [-1.951, 9.754, 8.231], [-5.852, 5.852, 8.231], [1.951, 5.852, 8.231], [-1.951, 1.951, 8.231], [-1.93, 5.989, 11.09], [-2.077, 9.78, 11.089], [-5.72, 5.839, 11.089], [1.934, 5.728, 11.089], [-1.95, 1.954, 10.924], [-3.899, 7.807, 10.726], [-7.941, 3.868, 11.15], [0.039, 3.763, 11.15], [-0.033, 7.944, 11.154], [-3.761, 3.939, 11.154], [-4.087, 15.051, 13.206], [-4.459, 11.897, 13.206], [-5.083, 9.353, 14.033], [-1.543, 14.428, 14.033], [-7.232, 15.427, 13.21], [-7.616, 12.276, 13.21], [-7.802, 9.761, 13.977], [-1.946, 11.71, 13.976], [-10.16, 12.892, 14.031], [-6.619, 17.969, 14.033], [-2.815, 15.974, 15.819], [-3.371, 13.31, 15.708], [-3.536, 10.624, 15.82], [-3.9, 7.809, 15.892], [-5.501, 16.135, 15.704], [-5.848, 13.656, 14.748], [-6.201, 11.181, 15.71], [-8.164, 16.697, 15.82], [-8.326, 14.009, 15.706], [-8.888, 11.348, 15.821], [-4.288, 14.833, 17.728], [-4.679, 12.102, 17.728], [-5.069, 9.371, 17.728], [-1.557, 14.443, 17.728], [-7.02, 15.223, 17.728], [-7.41, 12.492, 17.728], [-7.8, 9.761, 17.728], [-1.948, 11.712, 17.728], [-10.141, 12.882, 17.728], [-6.629, 17.954, 17.728], [-2.728, 16.004, 19.691], [-3.118, 13.272, 19.691], [-3.508, 10.541, 19.691], [-3.898, 7.81, 19.691], [-5.459, 16.394, 19.691], [-5.849, 13.663, 19.691], [-6.239, 10.932, 19.691], [-8.19, 16.784, 19.691], [-8.58, 14.053, 19.691], [-8.97, 11.322, 19.691]]}, "notes_on_the_results": {"warnings": ["The ceramic's top, from which the height is taken, is at its highest O, and 0.20 Å above the bare face's. Of the atoms in its outer 1 Å, 4 of 5 O have risen by 0.29 Å, 4 of 5 Ba have risen by 0.13 to 0.14 Å and 1 of 5 O has sunk by 0.13 Å. The rest have kept their heights within 0.1 Å.", "The ceramic itself would cleave for less than the work of adhesion, at 1.12 J/m²."]}, "run_times": ["search of a film's placings with PET-MAD (70 atoms): 54 s on 16 vCPUs (AMD EPYC).", "r²SCAN+rVV10 relaxation of a slab, 5 runs (30 to 70 atoms): 23 to 381 s each on 16 vCPUs (AMD EPYC).", "r²SCAN+rVV10 levels of a slab (70 atoms): 40 s on 16 vCPUs (AMD EPYC)."]}